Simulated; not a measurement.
{"formula": "PaHTeI", "space_group": "R3m", "property": "phonon spectrum", "method": {"name": "harmonic phonons by finite displacements in r²SCAN+rVV10", "program": "The DFT code for the forces and phonopy 4.13 for the interpolation, with our own scripts for the force constants and sums", "known_error": "Our tests against measurement had no spectrum whose electrons changed their state."}, "notes": ["Wavevectors q are in the reciprocal axes of the conventional cell.", "The vibrations are calculated without spin–orbit coupling, which can shift them with such heavy atoms.", "The remaining notes are on the crystal's structure and ground state.", "Few compounds of Pa have been made, so a missing competing phase is likelier than usual.", "A partly filled 5f shell has several states in r²SCAN, and a calculation can end in one that is up to 0.1 eV per atom above the lowest, with another gap and another ranking of the magnetic orders. In our tests, r²SCAN's volumes for metals with moments on uranium, plutonium or americium ran from 6% too small to 15% too large.", "The ground state's moments on protactinium are the spins alone, without the orbital moments that spin–orbit coupling brings. The real moments on protactinium, and their order, may be quite different, and in many such metals they vanish.", "DFT can miss strong correlation in the 5f bands of protactinium, so the real states at the Fermi level may be quite different.", "r²SCAN+rVV10 can give a metal moments that are too large, or that the real one lacks, and can choose the wrong order."], "caution": "Some of these results are doubtful; see the notes after them.", "structure": {"cell": {"a": 4.052, "c": 22.584}, "sites": [["Pa", "3a", 0, 0, 0], ["H", "3a", 0, 0, 0.3286], ["Te", "3a", 0, 0, 0.7541], ["I", "3a", 0, 0, 0.5693]], "relaxed_in": "r²SCAN+rVV10", "starting_structure": "a calculated one from the Alexandria database"}, "values": {"has_imaginary_modes": null, "highest_frequency_cm-1": null, "mean_frequency_cm-1": null, "zero_point_energy_meV_per_atom": null, "vibrational_entropy_J_per_K_mol_atoms": null, "isochoric_heat_capacity_J_per_K_mol_atoms": null}, "ground_state": {"method": "r²SCAN+rVV10", "program": "dft", "energy_above_hull_meV_per_atom": 0, "magnetic_order": "ferromagnetic", "kind_of_order_is_decided_in_this_method": false}, "notes_on_the_results": {"notes": ["The spectrum isn't settled, since shifts of the atoms by about 0.003 Å changed the energy or the moments by more than harmonic forces allow.", "So the following numbers, which the forces give all the same, don't count as values. They may be far off, and show neither that the crystal is stable nor that it would distort. They were found by frozen waves at 4 distinct wavevectors, interpolated by phonopy from a superlattice that is at least 8 Å across. The lowest mode is 103i cm⁻¹ at q = (0, 1/2, 1).", "At Γ the optical modes are at 82 (×2), 121 (×2), 128, 175, 770 and 955 (×2) cm⁻¹. The whole spectrum's top is 969 cm⁻¹.", "On the zone's boundary, where a wave doubles the cell, the lowest mode at each point is 103i cm⁻¹ at q = (0, 1/2, 1), 83i cm⁻¹ at q = (1/2, 0, 1/2) and 16 cm⁻¹ at q = (0, 0, 3/2).", "With every imaginary mode, which is 13.2% of all, taken as a real one of the same size, the sums over the zone give a mean frequency of 296 cm⁻¹, a zero-point energy of 55.0 meV per atom, and at 298 K an entropy of 35.1 and a heat capacity of 20.0 J/(K·mol of atoms). The lowest gap in the spectrum runs from 181 to 759 cm⁻¹.", "The remaining notes are on the crystal's structure and ground state.", "The magnetic order is undecided, since the lowest states are too close to rank with confidence."]}, "run_times": {"this_property": ["r²SCAN+rVV10 single point, 24 runs (spin-polarised): from 2.6 min (4 atoms, 1,568 k-points) to 21 min (8 atoms, 784 k-points) on 16 vCPUs, summing to 3.4 h.", "r²SCAN+rVV10 single point, 5 runs (8 atoms, 784 k-points, spin-polarised): 13 to 62 min each on 32 vCPUs, summing to 2.3 h.", "r²SCAN+rVV10 single point, with its SCF unconverged, 9 runs (8 atoms, 784 k-points, spin-polarised): 11 to 61 min each on 16 vCPUs, summing to 4.2 h.", "phonopy, phonon spectrum and thermal properties from given force constants (4 atoms): 2 s on 4 vCPUs (AMD EPYC).", "Together these used 196 vCPU-hours."]}}